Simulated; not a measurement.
{"formula": "Mg3AgGa12", "space_group": "P4/mmm", "property": "plasma frequency and Fermi velocity", "method": {"name": "r²SCAN", "program": "The DFT code and BoltzTraP2 26.3.1", "known_error": "In our tests on 28 metals, its plasma frequencies missed the measured ones by 13% in the median and were mostly too high, most of all in the magnets Fe and FeSn, at 1.7 and 2.6 times the measured."}, "notes": ["BoltzTraP2 interpolated the bands from 3174 irreducible k-points. The sums over the Fermi surface are at 300 K, without spin–orbit coupling. The plasma frequency is Drude's, unscreened. All electrons are taken to have one mean free path λ, which isn't calculated. Correlations that make electrons heavier are left out."], "values": {"plasma_frequency_eV": 8.53, "rms_fermi_velocity_1e5_m_per_s": 12.6, "resistivity_times_mean_free_path_1e-16_ohm_m2": 8.95, "lowest_plasma_frequency_eV": 8.02, "highest_plasma_frequency_eV": 8.78, "resistivity_times_mean_free_path_along_best_axis_1e-16_ohm_m2": 8.47, "resistivity_times_mean_free_path_along_worst_axis_1e-16_ohm_m2": 10.1}, "structure": {"cell": {"a": 4.138, "c": 16.617}, "sites": [["Mg", "1a", 0, 0, 0], ["Mg", "2g", 0, 0, 0.2512], ["Ag", "1b", 0, 0, 0.5], ["Ga", "1c", 0.5, 0.5, 0], ["Ga", "1d", 0.5, 0.5, 0.5], ["Ga", "2h", 0.5, 0.5, 0.2506], ["Ga", "4i", 0, 0.5, 0.1256], ["Ga", "4i", 0, 0.5, 0.3778]], "relaxed_in": "r²SCAN", "starting_structure": "a calculated one from the Alexandria database"}, "ground_state": {"method": "r²SCAN", "program": "dft", "energy_above_hull_meV_per_atom": 93, "magnetic_order": "none"}, "notes_on_the_results": {"notes": ["The plasma frequency is 8.78 eV in the ab plane and 8.02 along c, with a root mean square of 8.53. On their own k-mesh, these sums have 0.31 states per eV and atom at the Fermi level.", "The resistivity times λ is 8.47 × 10⁻¹⁶ Ω m² in the ab plane and 10.1 along c, with a harmonic mean of 8.95."]}, "run_times": {"this_property": ["r²SCAN single point with band energies, 13 runs (16 atoms, 196 k-points): from 9 s (bands at 40 k-points) to 91 s (bands at 1,058 k-points) on 16 vCPUs, summing to 9.7 min.", "BoltzTraP2, band interpolation and Boltzmann transport, 5 runs (16 atoms): from 18 s (13 bands, 40 irreducible k-points) to 32 s (13 bands, 1,224 irreducible k-points) on 4 vCPUs (Intel Xeon), summing to 2.0 min.", "BoltzTraP2, band interpolation and Boltzmann transport (16 atoms, 13 bands, 3,174 irreducible k-points): 76 s on 32 vCPUs (AMD EPYC).", "Together these used 3.4 vCPU-hours."]}}